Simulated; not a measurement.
{"formula": "MgNbB4", "space_group": "P6/mmm", "property": "plasma frequency and Fermi velocity", "method": {"name": "r²SCAN", "program": "The DFT code and BoltzTraP2 26.3.1", "known_error": "In our tests on 28 metals, its plasma frequencies missed the measured ones by 13% in the median and were mostly too high, most of all in the magnets Fe and FeSn, at 1.7 and 2.6 times the measured."}, "notes": ["BoltzTraP2 interpolated the bands from 312 irreducible k-points. The sums over the Fermi surface are at 300 K, without spin–orbit coupling. The plasma frequency is Drude's, unscreened. All electrons are taken to have one mean free path λ, which isn't calculated. Correlations that make electrons heavier are left out."], "values": {"plasma_frequency_eV": 5.58, "rms_fermi_velocity_1e5_m_per_s": 5.89, "resistivity_times_mean_free_path_1e-16_ohm_m2": 10.2, "lowest_plasma_frequency_eV": 4.77, "highest_plasma_frequency_eV": 5.95, "resistivity_times_mean_free_path_along_best_axis_1e-16_ohm_m2": 9.02, "resistivity_times_mean_free_path_along_worst_axis_1e-16_ohm_m2": 14.1}, "structure": {"cell": {"a": 3.044, "c": 7.044}, "sites": [["Mg", "1a", 0, 0, 0], ["Nb", "1b", 0, 0, 0.5], ["B", "4h", "1/3", "2/3", 0.2562]], "relaxed_in": "r²SCAN", "starting_structure": "a calculated one, made by putting other elements into a structure from the Materials Project or the Crystallography Open Database and relaxing it with the learned potential PET-OMat"}, "ground_state": {"method": "r²SCAN", "program": "dft", "energy_above_hull_meV_per_atom": 11, "magnetic_order": "none"}, "notes_on_the_results": {"notes": ["The plasma frequency is 5.95 eV in the ab plane and 4.77 along c, with a root mean square of 5.58. On their own k-mesh, these sums have 0.32 states per eV and atom at the Fermi level.", "The resistivity times λ is 9.02 × 10⁻¹⁶ Ω m² in the ab plane and 14.1 along c, with a harmonic mean of 10.2."]}, "run_times": {"this_property": ["r²SCAN single point with band energies, 3 runs (6 atoms, 1,014 k-points): from 8 s (bands at 108 k-points) to 10 s (bands at 320 k-points) on 4 vCPUs (AMD EPYC), summing to 26 s.", "BoltzTraP2, band interpolation and Boltzmann transport, 2 runs (6 atoms, 4 bands): 9 s (312 irreducible k-points) and 14 s (108 irreducible k-points) on 4 vCPUs (AMD EPYC).", "Together these used 3.3 vCPU-minutes."]}}